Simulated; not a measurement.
{"formula": "Ba4NiSbO8", "space_group": "Cmmm", "property": "lattice thermal conductivity", "of": {"temperature_K": 300}, "method": {"name": "the phonons' Boltzmann equation with three-phonon, four-phonon and isotope scattering but none by spins, and wave-like tunnelling between branches, on forces from r²SCAN+U", "program": "The DFT code, phono3py 4.13 and FourPhonon 1.3, with our own scripts for the force constants", "known_error": "In our test of r²SCAN near 300 K on 44 crystals that are bonded in three dimensions, it lay typically 13% above single crystals' measured values and 50% above polycrystals', and one in ten was off by a factor of 2. None of those was a metal or a magnet, or held hydrogen."}, "notes": ["The crystal is taken as perfectly ordered, and any mixing of its elements on one kind of site, as in a solid solution, would usually lower the conductivity, and greatly if their masses differ widely.", "The conductivity is a mean over directions, for the perfect lattice as it is at 0 K, whether or not that survives to this temperature.", "The force constants were fitted to the forces in 50 randomly displaced supercells, with Born charges found by perturbation theory with PBEsol+U, on the crystal as relaxed in that, with a U of 6.2 eV on Ni.", "The strongest bonds set the cubic forces' share, which says little of a loosely held atom.", "The carriers' medians are weighted by the heat that each mode carries, and that of the free path needn't be the product of the other two. These medians follow whichever modes still carry the heat, so more scattering can raise them.", "Branches are counted from the lowest at each wavevector.", "The phonons' mesh has 486 wavevectors, and a listed mode's share of the heat is that of all its equivalent wavevectors together. The modes nearest Γ also stand for the longer waves that the mesh misses, so their shares, and those of the lowest frequencies, depend on the mesh.", "Tunnelling between branches is in the conductivity, and is left out of the shares of the heat and of the medians.", "An element's sites are numbered in the order in which the structure lists them.", "The heat capacity and the diffusivity too are the vibrations' alone.", "Wavevectors q are in the reciprocal axes of the conventional cell. After ≡ comes the shortest equivalent one.", "The values leave out spin–orbit coupling.", "The remaining notes are on the crystal's structure and ground state.", "In our tests on oxides, the gap in r²SCAN with a U missed measured ones by 0.5 eV on average, and was about as often too wide as too narrow.", "r²SCAN+U can choose the wrong magnetic order, or give one to a crystal that really has none."], "values": {"conductivity_W_per_m_K": 4.7, "conductivity_by_axis_W_per_m_K": {"a": 5.2, "b": 3.8, "c": 5.3}, "isotopically_pure_conductivity_W_per_m_K": 4.8, "conductivity_in_100_nm_grains_W_per_m_K": 3.2, "conductivity_by_axis_within_one_100_nm_grain_W_per_m_K": {"a": 3.6, "b": 2.3, "c": 3.7}, "frequency_below_which_heat_is_carried_in_100_nm_grains_cm-1": {"50%": 62, "90%": 250}, "percent_of_heat_by_the_lowest_three_branches_in_100_nm_grains": 66, "lattice_thermal_diffusivity_mm2_per_s": 2.1, "isochoric_heat_capacity_MJ_per_m3_K": 2.25, "heat_carriers": {"median_free_path_nm": 39, "median_speed_km_per_s": 2.6, "median_lifetime_ps": 13, "percent_of_heat_capacity_that_carries_half_the_heat": 0.89}, "frequency_below_which_heat_is_carried_cm-1": {"50%": 52, "90%": 179}, "percent_of_heat_by_frequency_cm-1": {"0 to 50": 47, "50 to 100": 35, "100 to 150": 7, "150 to 200": 3, "200 to 250": 2, "250 to 300": 1, "300 to 350": 1, "over 350": 5}, "percent_of_heat_by_branch": {"1": 24, "2": 29, "3": 24, "4": 3, "5": 2, "6": 1, "7 to 42": 18}, "modes_that_carry_the_most_heat": [{"branch": 3, "at": "q = (1/9, 1/3, 1/9)", "equivalent_wavevectors": 8, "frequency_cm-1": 58, "speed_km_per_s": 4.4, "lifetime_ps": 16, "percent_of_heat": 3.1}, {"branch": 3, "at": "q = (0, 0, 1/9)", "equivalent_wavevectors": 2, "frequency_cm-1": 35, "speed_km_per_s": 5.3, "lifetime_ps": 37, "percent_of_heat": 2.9}, {"branch": 3, "at": "q = (1/9, 0, 0)", "equivalent_wavevectors": 2, "frequency_cm-1": 35, "speed_km_per_s": 5.2, "lifetime_ps": 37, "percent_of_heat": 2.8}, {"branch": 1, "at": "q = (0, 1/3, 0)", "equivalent_wavevectors": 2, "frequency_cm-1": 20, "speed_km_per_s": 2.3, "lifetime_ps": 110, "percent_of_heat": 2.4}, {"branch": 3, "at": "q = (0, 1/3, 1/9)", "equivalent_wavevectors": 4, "frequency_cm-1": 52, "speed_km_per_s": 4.5, "lifetime_ps": 20, "percent_of_heat": 2.4}, {"branch": 2, "at": "q = (1/9, 1/3, 1/9)", "equivalent_wavevectors": 8, "frequency_cm-1": 36, "speed_km_per_s": 2.8, "lifetime_ps": 29, "percent_of_heat": 2.4}, {"branch": 2, "at": "q = (0, 1/3, 0)", "equivalent_wavevectors": 2, "frequency_cm-1": 21, "speed_km_per_s": 2.3, "lifetime_ps": 100, "percent_of_heat": 2.3}, {"branch": 3, "at": "q = (1/9, 1/3, 0)", "equivalent_wavevectors": 4, "frequency_cm-1": 52, "speed_km_per_s": 4.5, "lifetime_ps": 18, "percent_of_heat": 2.2}], "heat_capacity_weighted_anharmonic_linewidth_percent_of_frequency": 2.4, "cubic_forces_at_classical_thermal_displacements_percent_of_harmonic": 17, "four_phonon_percent_of_heat_carrying_phonons_scattering": 5, "tunnelling_percent_of_conductivity": 5}, "structure": {"cell": {"a": 5.776, "b": 13.111, "c": 5.766}, "sites": [["Ba", "4i", 0, 0.3547, 0], ["Ba", "4j", 0, 0.1424, 0.5], ["Ni", "2a", 0, 0, 0], ["Sb", "2c", 0.5, 0, 0.5], ["O", "4i", 0, 0.1487, 0], ["O", "4j", 0, 0.3473, 0.5], ["O", "8o", 0.2557, 0, 0.2549]], "relaxed_in": "r²SCAN+U (U = 2.4 eV on Ni)", "starting_structure": "a calculated one, made by putting other elements into a structure from the Materials Project or the Crystallography Open Database and relaxing it with the learned potential PET-OMat"}, "ground_state": {"method": "r²SCAN+U", "program": "dft", "energy_above_hull_meV_per_atom": 0, "magnetic_order": "antiferromagnetic"}, "notes_on_the_results": {"notes": ["The forces are those of the antiferromagnetic state that was calculated, at 0 K. Its spins or orbitals then have less symmetry than the crystal, so the fit averages the force constants over their domains, and misses the harmonic forces by 1.3%. Heat that the spins carry is left out, and so is their scattering of phonons. That scattering would lower the lattice's part, above all where the spins are disordered. In our test at 300 K, MnF₂, MnO and MnTe, and NiO and Fe₂O₃ with a U, came out at 0.7 to 1.4 times their measured conductivities, but Cr₂O₃ at 3.4 times.", "The conductivity would be 5% higher without four-phonon scattering, and 1% lower in the relaxation-time approximation.", "Our own correction for the longest sound waves, which phono3py's mesh samples poorly, gives 14% of the conductivity.", "The grains' walls are taken to scatter every phonon. The conductivity in grains includes 0.26 W/(m K) of tunnelling, which was calculated again with the walls' scattering added to the modes' widths. The values by axis within one grain include tunnelling.", "Tunnelling isn't calculated again for the mean values without four-phonon scattering and with one isotope of each element, but is held at 0.26 W/(m K).", "By the fitted force constants, the lowest optical mode at Γ is 90 cm⁻¹, moving the atoms mostly along c, with 98% of its kinetic energy on Ba (94% on Ba2); and the lowest mode of the waves that double the cell, at the zone-boundary point q = (1, 0, 0) ≡ (0, 1, 0), is 47 cm⁻¹, moving the atoms mostly along a, with 60% of its kinetic energy on Ba (34% on Ba2 and 26% on Ba1), 17% on Sb and 16% on O. A mode can be low because its atoms are heavy, so these shares needn't show which atom is held most loosely.", "A separate calculation of its harmonic spectrum, by frozen waves, found no imaginary mode at its own wavevectors."]}, "run_times": {"this_property": ["Drawing of randomly displaced supercells: 3 s on 4 vCPUs (AMD EPYC).", "r²SCAN+U single point, 54 runs (spin-polarised): from 37 s (84 atoms, 4 k-points) to 4.9 min (140 atoms, 12 k-points) on 16 vCPUs (AMD EPYC), summing to 88 min.", "PBEsol+U single point, 2 runs (28 atoms, 24 k-points, spin-polarised): 14 to 23 s each on 4 vCPUs (AMD EPYC).", "PBEsol+U single point, 2 runs (28 atoms, 96 k-points, spin-polarised): 21 to 23 s each on 16 vCPUs (AMD EPYC).", "PBEsol+U search for the lowest filling of the orbitals (28 atoms, 9 k-points, spin-polarised, light settings): 23 s on 4 vCPUs (AMD EPYC).", "PBEsol+U relaxation (28 atoms, 48 k-points, spin-polarised, 5 steps): 25 s on 16 vCPUs (AMD EPYC).", "PBEsol+U single point with band energies, 2 runs (28 atoms, 96 k-points, spin-polarised): 42 s (bands at 43 k-points) and 48 s (bands at 105 k-points) on 16 vCPUs (AMD EPYC).", "PBEsol+U DFPT permittivity and Born charges with their ground state (28 atoms, 96 k-points, further k-points of its own for the field's response, spin-polarised): 6.2 min on 16 vCPUs (AMD EPYC).", "phono3py and FourPhonon, phonon Boltzmann transport with three-phonon scattering and randomly sampled four-phonon processes, after a fit of force constants to given forces (14 atoms, 486 three-phonon q-points): 8.2 min on 16 vCPUs (AMD EPYC).", "Together these used 28 vCPU-hours."]}}